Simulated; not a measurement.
{"formula": "La2Co3PtAs4", "space_group": "P-4m2", "property": "orbital make-up of the electronic states", "method": {"name": "r²SCAN, with Löwdin's projections of the states", "program": "our DFT code", "known_error": "In our tests on 61 crystals, our DFT code and VASP agreed within 0.05 eV on a centre and 1 point on a share nine times in ten, but another choice of orbitals often changes a share by 10 to 60% of itself, and typically moves a centre by 0.1 eV, or by 0.3 for an early metal's d and 0.7 for a metal's p."}, "notes": ["Our DFT code projects the states on free atoms' orbitals, made orthogonal by Löwdin's method, and our own script averages over energy, so counts and shares are approximate.", "A shell's centre is the mean energy of the middle 80% of its filled states, over all its element's atoms, and its marks are the means around their 10% and 90% points. Its count includes its share of the bonds, so a formally empty shell has one too.", "Energies are from the Fermi level, and states are counted down to −12 eV, or −17 for La 5d, As 4s and As 4p. A shell may have gaps between its marks, so its centre is a mean and needn't be a level. Weight in a distant band can pull a mark far out, and the centre too.", "Densities of states are of both spins, and are converged to about 5%, except beside narrow peaks and in dips. Those at the Fermi level are averaged over about 0.1 eV, so beside a steep edge they take in its tail.", "The rest of the states lies in shells that aren't named, such as most elements' outer s, or in no orbital, as between the atoms. Most metals' empty p shells aren't projected on, so their neighbours' counts and shares take in part of that weight.", "The d shell of La is wide enough to take in part of the neighbours' states, so its weight in the filled states and at the Fermi level can be too high.", "The f shell of La is empty in the free atom, so its count is mixed in from other states, and its weight in the filled states and at the Fermi level depends much on the projection.", "These states are calculated without spin–orbit coupling, which would split Pt 5d.", "The remaining notes are on the crystal's structure and ground state.", "r²SCAN puts the magnetic metals Cr, Fe and Co too low in energy beside many of their compounds, so one that has been made can seem unstable, most of all where that element is among its competing phases.", "r²SCAN can give a metal moments that are too large, or that the real one lacks, and can choose the wrong order."], "values": {"filled_shells": {"La 5d": {"electrons_per_atom": 2.3, "centre_eV": null, "lower_mark_eV": null, "upper_mark_eV": -0.5}, "La 4f": {"electrons_per_atom": 0.2, "centre_eV": -1.92, "lower_mark_eV": -5.4, "upper_mark_eV": -0.3}, "Co 3d": {"electrons_per_atom": 7.9, "centre_eV": -1.82, "lower_mark_eV": -3.9, "upper_mark_eV": -0.7}, "Pt 5d": {"electrons_per_atom": 9.0, "centre_eV": -3.74, "lower_mark_eV": -5.5, "upper_mark_eV": -1.6}, "As 4s": {"electrons_per_atom": 1.5, "centre_eV": -11.73, "lower_mark_eV": -12.7, "upper_mark_eV": -7.2}, "As 4p": {"electrons_per_atom": 3.6, "centre_eV": -4.11, "lower_mark_eV": -6.4, "upper_mark_eV": -1.2}}, "states_at_the_fermi_level_per_eV_per_atom": 0.37, "mean_states_per_eV_per_atom_in_ranges_from_the_fermi_level": {"−1.5 to 0 eV": 1.06, "−0.3 to 0 eV": 0.48, "0 to 0.3 eV": 0.38, "0 to 1.5 eV": 0.42}, "shares_at_the_fermi_level_percent": {"Co 3d": 42, "La 5d": 19, "As 4p": 19, "Pt 5d": 5, "La 4f": 4, "As 4s": 3, "the rest": 7}, "states_at_the_fermi_level_per_eV_per_atom_of_its_element": {"La 5d": 0.36, "La 4f": 0.081, "Co 3d": 0.52, "Pt 5d": 0.2, "As 4s": 0.026, "As 4p": 0.18}}, "structure": {"cell": {"a": 4.257, "c": 9.613}, "sites": [["La", "2g", 0, 0.5, 0.2577], ["Co", "1a", 0, 0, 0], ["Co", "2g", 0, 0.5, 0.6063], ["Pt", "1b", 0.5, 0.5, 0], ["As", "1c", 0.5, 0.5, 0.5], ["As", "1d", 0, 0, 0.5], ["As", "2g", 0, 0.5, 0.8533]], "relaxed_in": "r²SCAN", "starting_structure": "a calculated one from the Alexandria database"}, "ground_state": {"method": "r²SCAN", "program": "our DFT code", "energy_above_hull_meV_per_atom": 72, "magnetic_order": "antiferromagnetic"}, "notes_on_the_results": {"notes": ["Part of La 5d lies far down, among the s bands, which pull its lower mark down to −9.8 eV, and can pull its centre too, which comes out at −3.16 eV, so neither is given as a value.", "Within 1.5 eV of the Fermi level the density of states, per eV and atom and averaged over about 0.1 eV, is highest (1.85) at −1.40 eV. It stays above half of that from −2.23 to −0.63 eV, which reaches beyond those 1.5 eV. Within 1.5 eV of the Fermi level it is lowest (0.24) at +0.80 eV."]}, "run_times": {"this_property": ["Our DFT code, r²SCAN single point with density of states (20 atoms, 6×6×6 k-mesh, 12×12×12 k-mesh for the density of states, spin-polarised): 4.8 min on 16 vCPUs (AMD EPYC)."]}}